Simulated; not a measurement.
{"series": "Ions by the loss of Me from MMe(CF3), in the gas", "what_changes": "the central atom, M", "about": "These values are gathered from the members' own records, and the series may have further members that aren't given here. A pair of members is compared in the methods that have both. The methods disagree on it if two put it in opposite orders, each by more than any stated margin, and it's otherwise too close to tell if one is within that margin. Signs are counted likewise. A percentage is null where the mean size is within the margin. Agreement between methods doesn't show that they're right.", "quantities": [{"quantity": "the threshold at 0 K of dissociative attachment, with the electron on what is lost, in eV", "methods_and_checks": ["A threshold is the least energy that an electron has to bring for the parts at rest, with no barrier or resonance calculated, and a negative one means that the step gives out energy. Single points in PySCF, in a triple-zeta basis with diffuse functions (quadruple zeta for CCSD(T)), on ωB97X-D3(BJ) structures, with a shared spin–orbit shift and, unless the value is vertical, zero-point energy. A member may never have been made. Each ion has the lowest form that any start reached. Other isomers weren't searched for, and may lie lower. Thresholds of attachment aren't checked against measurements."], "members": [{"member": "e⁻ + ZnMe(CF3) → Zn(CF3) + CH3⁻", "ωB97M-V": 3.14, "PBE0-D3(BJ)": 3.12, "r²SCAN-D4": 3.06, "B2GP-PLYP-D3(BJ)": 3.15, "CCSD(T)": 3.21}, {"member": "e⁻ + AlMe(CF3) → Al(CF3) + CH3⁻", "ωB97M-V": 1.66, "PBE0-D3(BJ)": 2.03, "r²SCAN-D4": 2.13, "B2GP-PLYP-D3(BJ)": 1.86, "CCSD(T)": 1.72}, {"member": "e⁻ + GaMe(CF3) → Ga(CF3) + CH3⁻", "ωB97M-V": 1.22, "PBE0-D3(BJ)": 1.45, "r²SCAN-D4": 1.5, "B2GP-PLYP-D3(BJ)": 1.33, "CCSD(T)": 1.21}, {"member": "e⁻ + InMe(CF3) → In(CF3) + CH3⁻", "ωB97M-V": 0.92, "PBE0-D3(BJ)": 1.06, "r²SCAN-D4": 1.09, "B2GP-PLYP-D3(BJ)": 0.89, "CCSD(T)": 0.82}, {"member": "e⁻ + SiMe(CF3) → Si(CF3) + CH3⁻", "ωB97M-V": 3.31, "PBE0-D3(BJ)": 3.26, "r²SCAN-D4": 3.18, "B2GP-PLYP-D3(BJ)": 3.24, "CCSD(T)": 3.21}, {"member": "e⁻ + GeMe(CF3) → Ge(CF3) + CH3⁻", "ωB97M-V": 2.78, "PBE0-D3(BJ)": 2.84, "r²SCAN-D4": 2.78, "B2GP-PLYP-D3(BJ)": 2.83, "CCSD(T)": 2.78}, {"member": "e⁻ + SnMe(CF3) → Sn(CF3) + CH3⁻", "ωB97M-V": 2.37, "PBE0-D3(BJ)": 2.44, "r²SCAN-D4": 2.36, "B2GP-PLYP-D3(BJ)": 2.42, "CCSD(T)": 2.37}, {"member": "e⁻ + SeMe(CF3) → Se(CF3) + CH3⁻", "ωB97M-V": 2.75, "PBE0-D3(BJ)": 2.87, "r²SCAN-D4": 2.77, "B2GP-PLYP-D3(BJ)": 2.79, "CCSD(T)": 2.75}, {"member": "e⁻ + TeMe(CF3) → Te(CF3) + CH3⁻", "ωB97M-V": 2.28, "PBE0-D3(BJ)": 2.4, "r²SCAN-D4": 2.29, "B2GP-PLYP-D3(BJ)": 2.33, "CCSD(T)": 2.27}], "agreement": {"margin": 0.05, "all methods": {"on_each_member's_sign": {"agree": 9, "disagree": 0}, "on_each_pair's_order": {"agree": 33, "disagree": 0, "too_close_to_tell": 3}}, "PBE0-D3(BJ) against ωB97M-V": {"on_each_member's_sign": {"agree": 9, "disagree": 0}, "on_each_pair's_order": {"agree": 34, "disagree": 0, "too_close_to_tell": 2}, "mean_difference": 0.116, "mean_absolute_difference_as_percent_of_the_mean_size": 5.8, "mean_absolute_difference_in_changes_between_members_as_percent_of_their_mean_size": 14.6}, "r²SCAN-D4 against ωB97M-V": {"on_each_member's_sign": {"agree": 9, "disagree": 0}, "on_each_pair's_order": {"agree": 35, "disagree": 0, "too_close_to_tell": 1}, "mean_difference": 0.0811, "mean_absolute_difference_as_percent_of_the_mean_size": 5.7, "mean_absolute_difference_in_changes_between_members_as_percent_of_their_mean_size": 21.4}, "B2GP-PLYP-D3(BJ) against ωB97M-V": {"on_each_member's_sign": {"agree": 9, "disagree": 0}, "on_each_pair's_order": {"agree": 35, "disagree": 0, "too_close_to_tell": 1}, "mean_difference": 0.0456, "mean_absolute_difference_as_percent_of_the_mean_size": 3.0, "mean_absolute_difference_in_changes_between_members_as_percent_of_their_mean_size": 8.8}, "CCSD(T) against ωB97M-V": {"on_each_member's_sign": {"agree": 9, "disagree": 0}, "on_each_pair's_order": {"agree": 34, "disagree": 0, "too_close_to_tell": 2}, "mean_difference": -0.01, "mean_absolute_difference_as_percent_of_the_mean_size": 1.7, "mean_absolute_difference_in_changes_between_members_as_percent_of_their_mean_size": 6.6}}}, {"quantity": "the threshold at 0 K of dissociative ionisation, in eV", "methods_and_checks": ["A threshold is the least energy that an electron has to bring for the parts at rest, with no barrier or resonance calculated, and a negative one means that the step gives out energy. Single points in PySCF, in a triple-zeta basis with diffuse functions (quadruple zeta for CCSD(T)), on ωB97X-D3(BJ) structures, with a shared spin–orbit shift and, unless the value is vertical, zero-point energy. A member may never have been made. Each ion has the lowest form that any start reached. Other isomers weren't searched for, and may lie lower. The check that follows covers only the members that are marked as within it. On 16 measured thresholds of dissociative ionisation (of halomethanes, three hydrides and three carbonyls), ωB97M-V is off by a mean of 0.25 eV (2.1%), which passes the limit of 3% that was set beforehand, as do its trends."], "members": [{"member": "e⁻ + ZnMe(CF3) → Zn(CF3)⁺ + CH3 + 2 e⁻", "ωB97M-V": 11.4, "PBE0-D3(BJ)": 11.21, "r²SCAN-D4": 11.18, "B2GP-PLYP-D3(BJ)": 11.32, "CCSD(T)": 11.48}, {"member": "e⁻ + AlMe(CF3) → Al(CF3)⁺ + CH3 + 2 e⁻", "ωB97M-V": 10.33, "PBE0-D3(BJ)": 10.43, "r²SCAN-D4": 10.4, "B2GP-PLYP-D3(BJ)": 10.44, "CCSD(T)": 10.58}, {"member": "e⁻ + GaMe(CF3) → Ga(CF3)⁺ + CH3 + 2 e⁻", "ωB97M-V": 9.8, "PBE0-D3(BJ)": 9.72, "r²SCAN-D4": 9.73, "B2GP-PLYP-D3(BJ)": 9.78, "CCSD(T)": 9.89}, {"member": "e⁻ + InMe(CF3) → In(CF3)⁺ + CH3 + 2 e⁻", "ωB97M-V": 9.08, "PBE0-D3(BJ)": 8.88, "r²SCAN-D4": 8.86, "B2GP-PLYP-D3(BJ)": 8.86, "CCSD(T)": 9.0}, {"member": "e⁻ + SiMe(CF3) → Si(CF3)⁺ (rearranged) + CH3 + 2 e⁻", "note": "Si(CF3)⁺ has 1 stretched or broken C–F bond (2.72 Å) and 1 new Si–F contact at a bonding distance (1.57 Å). So this value isn't comparable with an intact ion's.", "ωB97M-V": 9.73, "PBE0-D3(BJ)": 9.97, "r²SCAN-D4": 9.81, "B2GP-PLYP-D3(BJ)": 9.74, "CCSD(T)": 9.84}, {"member": "e⁻ + GeMe(CF3) → Ge(CF3)⁺ (rearranged) + CH3 + 2 e⁻", "note": "Ge(CF3)⁺ has 1 stretched or broken F–C bond (2.81 Å) and 1 new Ge–F contact at a bonding distance (1.71 Å). So this value isn't comparable with an intact ion's.", "ωB97M-V": 10.02, "PBE0-D3(BJ)": 10.17, "r²SCAN-D4": 10.0, "B2GP-PLYP-D3(BJ)": 10.01, "CCSD(T)": 10.12}, {"member": "e⁻ + SnMe(CF3) → Sn(CF3)⁺ + CH3 + 2 e⁻", "ωB97M-V": 10.12, "PBE0-D3(BJ)": 10.07, "r²SCAN-D4": 10.03, "B2GP-PLYP-D3(BJ)": 10.06, "CCSD(T)": 10.15}, {"member": "e⁻ + SeMe(CF3) → Se(CF3)⁺ + CH3 + 2 e⁻", "ωB97M-V": 12.76, "PBE0-D3(BJ)": 12.67, "r²SCAN-D4": 12.52, "B2GP-PLYP-D3(BJ)": 12.67, "CCSD(T)": 12.76}, {"member": "e⁻ + TeMe(CF3) → Te(CF3)⁺ + CH3 + 2 e⁻", "ωB97M-V": 11.6, "PBE0-D3(BJ)": 11.51, "r²SCAN-D4": 11.31, "B2GP-PLYP-D3(BJ)": 11.48, "CCSD(T)": 11.54}], "agreement": {"margin": 0.05, "all methods": {"on_each_member's_sign": {"agree": 9, "disagree": 0}, "on_each_pair's_order": {"agree": 34, "disagree": 2}}, "PBE0-D3(BJ) against ωB97M-V": {"on_each_member's_sign": {"agree": 9, "disagree": 0}, "on_each_pair's_order": {"agree": 34, "disagree": 2}, "mean_difference": -0.0233, "mean_absolute_difference_as_percent_of_the_mean_size": 1.3, "mean_absolute_difference_in_changes_between_members_as_percent_of_their_mean_size": 13.4}, "r²SCAN-D4 against ωB97M-V": {"on_each_member's_sign": {"agree": 9, "disagree": 0}, "on_each_pair's_order": {"agree": 34, "disagree": 1, "too_close_to_tell": 1}, "mean_difference": -0.111, "mean_absolute_difference_as_percent_of_the_mean_size": 1.4, "mean_absolute_difference_in_changes_between_members_as_percent_of_their_mean_size": 12.4}, "B2GP-PLYP-D3(BJ) against ωB97M-V": {"on_each_member's_sign": {"agree": 9, "disagree": 0}, "on_each_pair's_order": {"agree": 34, "disagree": 0, "too_close_to_tell": 2}, "mean_difference": -0.0533, "mean_absolute_difference_as_percent_of_the_mean_size": 0.8, "mean_absolute_difference_in_changes_between_members_as_percent_of_their_mean_size": 8.1}, "CCSD(T) against ωB97M-V": {"on_each_member's_sign": {"agree": 9, "disagree": 0}, "on_each_pair's_order": {"agree": 34, "disagree": 0, "too_close_to_tell": 2}, "mean_difference": 0.0578, "mean_absolute_difference_as_percent_of_the_mean_size": 0.8, "mean_absolute_difference_in_changes_between_members_as_percent_of_their_mean_size": 8.8}}}, {"quantity": "the threshold at 0 K of dissociative attachment, with the electron on what remains, in eV", "methods_and_checks": ["A threshold is the least energy that an electron has to bring for the parts at rest, with no barrier or resonance calculated, and a negative one means that the step gives out energy. Single points in PySCF, in a triple-zeta basis with diffuse functions (quadruple zeta for CCSD(T)), on ωB97X-D3(BJ) structures, with a shared spin–orbit shift and, unless the value is vertical, zero-point energy. A member may never have been made. Each ion has the lowest form that any start reached. Other isomers weren't searched for, and may lie lower. Thresholds of attachment aren't checked against measurements."], "members": [{"member": "e⁻ + ZnMe(CF3) → Zn(CF3)⁻ + CH3", "ωB97M-V": 1.4, "PBE0-D3(BJ)": 1.41, "r²SCAN-D4": 1.31, "B2GP-PLYP-D3(BJ)": 1.36, "CCSD(T)": 1.45}, {"member": "e⁻ + AlMe(CF3) → Al(CF3)⁻ + CH3", "ωB97M-V": 1.2, "PBE0-D3(BJ)": 1.18, "r²SCAN-D4": 1.12, "B2GP-PLYP-D3(BJ)": 1.2, "CCSD(T)": 1.1}, {"member": "e⁻ + GaMe(CF3) → Ga(CF3)⁻ + CH3", "ωB97M-V": 0.7, "PBE0-D3(BJ)": 0.71, "r²SCAN-D4": 0.59, "B2GP-PLYP-D3(BJ)": 0.7, "CCSD(T)": 0.65}, {"member": "e⁻ + InMe(CF3) → In(CF3)⁻ + CH3", "ωB97M-V": 0.21, "PBE0-D3(BJ)": 0.18, "r²SCAN-D4": 0.05, "B2GP-PLYP-D3(BJ)": 0.11, "CCSD(T)": 0.1}, {"member": "e⁻ + SiMe(CF3) → Si(CF3)⁻ + CH3", "ωB97M-V": 1.6, "PBE0-D3(BJ)": 1.24, "r²SCAN-D4": 0.99, "B2GP-PLYP-D3(BJ)": 1.37, "CCSD(T)": 1.37}, {"member": "e⁻ + GeMe(CF3) → Ge(CF3)⁻ + CH3", "ωB97M-V": 1.15, "PBE0-D3(BJ)": 0.98, "r²SCAN-D4": 0.73, "B2GP-PLYP-D3(BJ)": 1.06, "CCSD(T)": 1.04}, {"member": "e⁻ + SnMe(CF3) → Sn(CF3)⁻ + CH3", "ωB97M-V": 0.8, "PBE0-D3(BJ)": 0.66, "r²SCAN-D4": 0.42, "B2GP-PLYP-D3(BJ)": 0.73, "CCSD(T)": 0.7}, {"member": "e⁻ + SeMe(CF3) → Se(CF3)⁻ + CH3", "ωB97M-V": -0.1, "PBE0-D3(BJ)": -0.06, "r²SCAN-D4": -0.25, "B2GP-PLYP-D3(BJ)": -0.16, "CCSD(T)": -0.15}, {"member": "e⁻ + TeMe(CF3) → Te(CF3)⁻ + CH3", "ωB97M-V": -0.27, "PBE0-D3(BJ)": -0.22, "r²SCAN-D4": -0.39, "B2GP-PLYP-D3(BJ)": -0.29, "CCSD(T)": -0.32}], "agreement": {"margin": 0.05, "all methods": {"on_each_member's_sign": {"agree": 8, "disagree": 0, "too_close_to_tell": 1}, "on_each_pair's_order": {"agree": 32, "disagree": 3, "too_close_to_tell": 1}}, "PBE0-D3(BJ) against ωB97M-V": {"on_each_member's_sign": {"agree": 9, "disagree": 0}, "on_each_pair's_order": {"agree": 33, "disagree": 1, "too_close_to_tell": 2}, "mean_difference": -0.0678, "mean_absolute_difference_as_percent_of_the_mean_size": 11.2, "mean_absolute_difference_in_changes_between_members_as_percent_of_their_mean_size": 18.1}, "r²SCAN-D4 against ωB97M-V": {"on_each_member's_sign": {"agree": 8, "disagree": 0, "too_close_to_tell": 1}, "on_each_pair's_order": {"agree": 32, "disagree": 3, "too_close_to_tell": 1}, "mean_difference": -0.236, "mean_absolute_difference_as_percent_of_the_mean_size": 28.5, "mean_absolute_difference_in_changes_between_members_as_percent_of_their_mean_size": 25.6}, "B2GP-PLYP-D3(BJ) against ωB97M-V": {"on_each_member's_sign": {"agree": 9, "disagree": 0}, "on_each_pair's_order": {"agree": 33, "disagree": 0, "too_close_to_tell": 3}, "mean_difference": -0.0678, "mean_absolute_difference_as_percent_of_the_mean_size": 8.2, "mean_absolute_difference_in_changes_between_members_as_percent_of_their_mean_size": 9.6}, "CCSD(T) against ωB97M-V": {"on_each_member's_sign": {"agree": 9, "disagree": 0}, "on_each_pair's_order": {"agree": 33, "disagree": 1, "too_close_to_tell": 2}, "mean_difference": -0.0833, "mean_absolute_difference_as_percent_of_the_mean_size": 11.4, "mean_absolute_difference_in_changes_between_members_as_percent_of_their_mean_size": 10.2}}}]}